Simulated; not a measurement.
{"step": "BN* → B* + N*", "face": "Al₃Ti(110)", "about": "Part of a survey of atoms and small clusters of C, B, Si and P, some with N or O, which a precursor or co-reactant might leave in the thermal atomic layer deposition of Al3Ti on itself. The slab was cut from the crystal at rev-vdW-DF2's lattice (a = 3.833, c = 8.610 Å), and is 8.1 Å thick, with its lowest 57% of atoms held and Al outermost. In rev-vdW-DF2 it had the lowest surface energy of 23 endings of 9 low-index faces that aren't polar, each in its smallest cell, at chemical potentials midway between those of the film's equilibria with its two neighbouring solids. In rev-vdW-DF2's tests of this slab with Cl, CO and an adatom, a finer k-mesh than the energies' moved an energy of adsorption by up to 0.03 eV (1.9%), a wider cell (where the site was the same) by 0.007 eV (0.5%), and more held layers by 0.07 eV (4.5%), where the percentages are of those energies' mean size.", "method": "Plane-wave PAW DFT in our DFT code. rev-vdW-DF2 made the structures and vibrations, from starts that learned potentials proposed, and r²SCAN+rVV10, optB88-vdW and RPBE are single points on those structures. optB88-vdW is close kin to rev-vdW-DF2, so their agreement shows little, and RPBE has no dispersion, so it binds large fragments too weakly. A star marks what is adsorbed. Each fragment is alone in its cell on a clean face, where a film that grows is crowded and rough. Energies are electronic, with no zero-point energy unless they say so. The slab is Al66Ti18, with its lowest 48 atoms held, in a cell of 1.40 nm² by 22.5 Å, with a dipole correction. Its k-mesh is 2×2 shifted for structures and 3×3 shifted for energies, which are extrapolated from a Gaussian smearing of 0.2 eV. Each energy had a search for lower electronic states. rev-vdW-DF2's also tested for a magnet, and the other methods have spin only where it found one. Wavenumbers are with the slab held still, so by the reduced mass the stretch of a bond to one of its atoms is too low, by up to about half where that atom is much the lighter. Reactants and products are each at their lowest found, and apart, from runs that aren't among those timed here. Atoms count as bonded within 1.22 times the sum of their covalent radii plus 0.1 Å, and hollows of different stacking aren't told apart.", "search": "The learned potential PET-MAD began 18 scans and 40 guesses with the bonds half made, and refined the lowest, which it also tried at 24 other places. Another learned potential climbed from 32 copies of the lowest tops. DFT tried 1 of the lowest paths, and a lower one may exist. Moves between sites and conformers are taken to be faster than the step. One calculator jumped between all these structures, which is the likely cause of any warning on its trajectory's energy.", "known_errors": ["Against 15 barriers of small molecules on Ru, Rh, Ir and NiAl, derived from measurements (three are those of functionals that match molecular beams, one of them RPBE), the mean absolute error was 0.41 eV (46% of the mean size) in rev-vdW-DF2, 0.50 (55%) in r²SCAN+rVV10, 0.35 (39%) in optB88-vdW and 0.16 (18%) in RPBE. On average rev-vdW-DF2 put the 7 from the gas 0.56 eV (77%) too low, the 5 splittings on the surface 0.29 eV (31%) too low and the 3 recombinations 0.28 eV (22%) too high. In rev-vdW-DF2, 29 differences between them of over 0.2 eV (0.87 on average) were 58% off, and 86% had the right sign. So rev-vdW-DF2 missed our pass mark (0.2 eV and 25%, with differences under 50% off and 85% right in sign). RPBE met it. Trends between faces are barely tested. No measured case had a halogen, a precursor or a large ligand, or was on Mo or a silicide.", "No measured case had B, Si, P, a bare cluster or a C–C scission, and the error in an energy of formation grows with each atom.", "A random 162 steps were searched again on PET-MAD alone, about three times as hard and from another seed. In rev-vdW-DF2 its top was over 0.1 eV lower (about 14% of a typical barrier) in 24, and that much higher in 11. Only 10 of the lower ones were converged saddles that lead to the products, and those were at most 0.5 eV lower.", "As a test of the program alone, VASP made r²SCAN+rVV10 single points on the same structures for 1099 steps of smaller fragments without spin. Its barriers differed from our DFT code's by a mean 0.004 eV (0.6% of their mean size), and by at most 0.03."], "outcome": "The top is a saddle that was converged on DFT's forces, with a negative curvature along its mode. DFT relaxations from its two sides gave the structures before and after it. Those could stop at 0.05 eV/Å, so either may be a shelf and no true minimum.", "top_above_the_reactants_eV": {"rev-vdW-DF2": 1.18, "r²SCAN+rVV10": 1.2, "optB88-vdW": 1.14, "RPBE": 1.33, "range": "0.19 eV, 16% of their mean size (0.06 eV without RPBE)"}, "reaction_energy_eV": {"rev-vdW-DF2": 0.74, "r²SCAN+rVV10": 0.86, "optB88-vdW": 0.66, "RPBE": 0.91, "range": "0.25 eV, 32% of their mean size (0.20 eV without RPBE)", "signs": "agree"}, "rates": {"about": "By transition-state theory, at kT/h over the highest in free energy of the top and the two sides, with no tunnelling, diffusion or count of equivalent paths. Where two fragments meet, a constant is per site, and is to be multiplied by both coverages. The adsorbate's atoms vibrate harmonically on a rigid slab, with imaginary modes and those under 50 cm⁻¹ raised to that, which understates the entropy of what is loosely bound.", "°C": [200, 300, 400], "forward": {"rev-vdW-DF2_zero_point_change_to_the_top_eV": -0.02, "rev-vdW-DF2_prefactor_over_the_top_at_300_°C_per_s": "3.8e+12", "log10_rate_constant_per_s": {"rev-vdW-DF2": [0.2, 2.4, 3.9], "r²SCAN+rVV10": [0.0, 2.2, 3.7], "optB88-vdW": [0.7, 2.8, 4.2], "RPBE": [-1.3, 1.1, 2.8], "range": [2.0, 1.7, 1.4], "range_without_RPBE": [0.7, 0.6, 0.5]}}, "backward": {"rev-vdW-DF2_zero_point_change_to_the_top_eV": -0.02, "rev-vdW-DF2_prefactor_over_the_top_at_300_°C_per_s": "6.2e+12", "log10_rate_constant_per_s": {"rev-vdW-DF2": [8.4, 9.2, 9.7], "r²SCAN+rVV10": [9.4, 10.0, 10.4], "optB88-vdW": [7.9, 8.8, 9.4], "RPBE": [8.6, 9.4, 9.9], "range": [1.5, 1.2, 1.0], "range_without_RPBE": [1.5, 1.2, 1.0]}}}, "in_rev-vdW-DF2": {"apart": {"BN*": "B to 2 Al and 1 Ti; N to 2 Al and 1 Ti", "B*": "B to 4 Al and 1 Ti", "N*": "N to 2 Al and 1 Ti"}, "along_the_path": {"before": {"eV_against_the_top_on_the_structures_mesh": -0.33, "parting_B1–N2_Å": 1.56, "bonded": "B to 5 Al and 1 Ti; N to 2 Al and 1 Ti"}, "top": {"eV_against_the_top_on_the_structures_mesh": 0.0, "parting_B1–N2_Å": 2.12, "bonded": "B to 5 Al and 1 Ti; N to 2 Al and 1 Ti"}, "after": {"eV_against_the_top_on_the_structures_mesh": -0.41, "parting_B1–N2_Å": 2.92, "bonded": "B to 5 Al and 1 Ti; N to 2 Al and 1 Ti"}}, "at_the_top": {"bonds_to_the_slab_Å": {"B1–Al(s)": [2.1, 2.12, 2.13, 2.23, 2.24], "B1–Ti(s)": [2.44], "N2–Al(s)": [1.84, 1.84], "N2–Ti(s)": [1.98]}, "bader_charge_e": -4.42, "bader_charges_e": {"B1": -2.54, "N2": -1.87}, "work_function_eV": {"clean": 4.3, "with_it": 4.2}, "d_band_centre_of_the_bonded_atoms_when_clean_eV": 1.23, "largest_move_of_a_slab_atom_Å": 0.42, "wavenumbers_cm-1": "23i 380 429 479 575 659", "structure_Å": "B1 0.00 0.00 -1.28; N2 0.01 -1.22 0.46; Al(s) -1.46 -0.55 -2.71; Al(s) 1.47 -0.55 -2.71; Ti(s) 0.01 -2.43 -1.11; Al(s) 0.01 2.08 -1.01; Al(s) 1.61 -0.35 0.23; Al(s) -1.60 -0.36 0.24"}}, "notes_on_the_results": {"doubts": ["B* moves an atom of the slab by 1.06 Å, so it doesn't simply lie on the face as that was cut."]}, "run_times": ["a search for a fragment's poses with the learned potential PET-MAD (86 atoms): 177 s on 16 vCPUs (AMD EPYC).", "a search for a step's saddles with the learned potential PET-MAD (86 atoms): 714 s on 16 vCPUs (AMD EPYC).", "rev-vdW-DF2 search for a saddle and its ends in our DFT code, with the learned potential PET-MAD choosing the steps (86 atoms): 215 s on 16 vCPUs (AMD EPYC).", "rev-vdW-DF2 relaxation of a slab in our DFT code (84 atoms): 22 s on 16 vCPUs (AMD EPYC).", "rev-vdW-DF2 single point on a slab in our DFT code, with a search for lower electronic states, 3 runs (84 to 86 atoms): 23 to 285 s each on 16 vCPUs (AMD EPYC).", "r²SCAN+rVV10 single point on a slab in our DFT code, with a search for lower electronic states, 2 runs (84 to 86 atoms): 110 to 141 s each on 16 vCPUs (AMD EPYC, Intel Xeon).", "optB88-vdW single point on a slab in our DFT code, with a search for lower electronic states, 2 runs (84 to 86 atoms): 43 to 69 s each on 16 vCPUs (AMD EPYC, Intel Xeon).", "RPBE single point on a slab in our DFT code, with a search for lower electronic states, 2 runs (84 to 86 atoms): 31 to 97 s each on 16 vCPUs (AMD EPYC, Intel Xeon).", "searches for saddles and their ends with a learned potential, and not DFT (86 atoms): 30 s on one shared H100.", "rev-vdW-DF2 force constants of an adsorbate by finite differences in our DFT code (86 atoms): 141 s on 16 vCPUs (Intel Xeon)."]}